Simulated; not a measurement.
{"step": "RuCl4* → RuCl3* + Cl*", "covered_by": "Si*, 14 in the cell, or 14.4 a nm²", "face": "CsCl-type RuSi(110)", "about": "Part of a network of reactions for the thermal atomic layer deposition of RuSi on itself. The slab was cut from the crystal at rev-vdW-DF2's lattice (a = 2.931 Å), and is 6.3 Å thick, with its lowest 50% of atoms held and Ru and Si outermost. In rev-vdW-DF2 it had the lowest surface energy of 8 endings of 5 low-index faces that aren't polar, each in its smallest cell, at chemical potentials midway between those of the film's equilibria with its two neighbouring solids. In rev-vdW-DF2's tests of this slab with Cl, CO and an adatom, a finer k-mesh than the energies' moved an energy of adsorption by up to 0.03 eV (1.5%), a wider cell (where the site was the same) by 0.02 eV (1.1%), and more held layers by 0.04 eV (2.2%), where the percentages are of those energies' mean size. The film is taken to be this form of the crystal, though it may grow in another, or be amorphous.", "method": "Plane-wave PAW DFT in our DFT code. rev-vdW-DF2 made the structures and vibrations, from starts that learned potentials proposed, and r²SCAN+rVV10, optB88-vdW and RPBE are single points on those structures. optB88-vdW is close kin to rev-vdW-DF2, so their agreement shows little. RPBE has no dispersion, so it binds large fragments too weakly, to the slab and to each other. A star marks what is adsorbed. Energies are electronic, with no zero-point energy unless they say so. PET-MAD ran with D3 dispersion. The slab is Ru32Si32, with its lowest 32 atoms held, in a cell of 0.97 nm² by 27.5 Å, with a dipole correction. Its k-mesh is 2×2 shifted for structures and 3×3 for energies, which are extrapolated from a Gaussian smearing of 0.2 eV. Each energy had a search for lower electronic states. rev-vdW-DF2's also tested for a magnet, and the other methods have spin only where it found one. In a bond or a structure the slab's atoms are marked (s) and the layer's (l), and z is from the slab's highest atom under the layer alone. Atoms count as bonded within 1.22 times the sum of their covalent radii plus 0.1 Å, and hollows of different stacking aren't told apart. Wavenumbers are with the slab held still, so by the reduced mass the stretch of a bond to one of its atoms is too low, by up to about half where that atom is much the lighter. The layer is held still too, so the stretch of a heavy atom's bond to one of its light atoms can be several times too low. The layer serves as the surface. Its atoms stay near their places in the lowest arrangement found in which all touch the slab, and none of the slab's moves by over about 1.8 Å. Each energy is taken against that layer alone. Whatever the equation names is added to the whole layer. Whether such a layer would form, or last at a process's temperature, isn't tested here. Each reactant and product is at its lowest found, in a cell of its own with the whole layer. But RuCl4* was sought by landing the free molecule, so a lower form may lie behind a barrier. A path may pass through such a form, and the values still count from the given one.", "the_layer_alone_in_rev-vdW-DF2": {"copies_by_their_bonds": {"Si to 1 Ru and 1 Si": 10, "Si to 2 Ru and 1 Si": 4}, "contacts_of_bonding_length_between_copies": {"Si–Si": 22}}, "search": "The learned potential PET-MAD began 18 scans and 40 guesses with the bonds half made, and refined the lowest. DFT tried 3 of its lowest paths, and a lower one may exist. Moves between sites are taken to be faster than the step.", "known_errors": ["Against 15 barriers of small molecules on Ru, Rh, Ir and NiAl, derived from measurements (three are those of functionals that match molecular beams, one of them RPBE), the mean absolute error was 0.41 eV (46% of the mean size) in rev-vdW-DF2, 0.50 (55%) in r²SCAN+rVV10, 0.35 (39%) in optB88-vdW and 0.16 (18%) in RPBE. On average rev-vdW-DF2 put the 7 from the gas 0.56 eV (77%) too low, the 5 splittings on the surface 0.29 eV (31%) too low and the 3 recombinations 0.28 eV (22%) too high. In rev-vdW-DF2, 29 differences between them of over 0.2 eV (0.87 on average) were 58% off, and 86% had the right sign. So rev-vdW-DF2 missed our pass mark (0.2 eV and 25%, with differences under 50% off and 85% right in sign). RPBE met it. Trends between faces are barely tested. No measured case had a halogen, a precursor or a large ligand, or was on Mo or a silicide.", "In all 26 whole reactions that were checked against tabulated enthalpies (of metal halides, carbonyls and RuO₄), all four methods put the way from the gaseous precursor to the film too far uphill, by a mean 1.6 to 1.9 eV a molecule (47% to 57% of the mean size). Their spread doesn't show this error, and how it's shared among the steps is unknown.", "That check is of clean faces. Among spectators only two values were checked, water's binding among O on Ru and CO's barrier to burning among O on Rh (with 0.44 of a layer, against the measured 0.5), and the mean absolute error was 0.18 eV (20% of the mean size) in rev-vdW-DF2, 0.33 (37%) in r²SCAN+rVV10, 0.18 (21%) in optB88-vdW and 0.27 (30%) in RPBE. These are too few for a pass.", "A lower arrangement may exist. A fragment that is no step's reactant has seldom had such a start.", "Of 161 random states and tops on covered faces, a search twice as long from another seed found one lower by over 0.1 eV for 29 (18%), by 1.12 eV at most, and only a higher one for 25. It found one for 1 of the 2 that had none.", "In 14 random cases with no spin in the narrower cells, VASP's r²SCAN+rVV10 gave the saddles' heights over their two ends within 0.008 eV of this program's on average (1.0% of their mean size), and 0.04 eV at worst."], "outcome": "In DFT a rough band between a minimum of the reactants and one of the products showed no saddle above both, so the top is the highest minimum on it.", "top_above_the_reactants_eV": {"covered": {"rev-vdW-DF2": 3.06, "r²SCAN+rVV10": 2.88, "optB88-vdW": 2.96, "RPBE": 2.65, "range": "0.41 eV, 14% of their mean size (0.18 eV without RPBE)"}, "clean": {"rev-vdW-DF2": 0.36, "r²SCAN+rVV10": 0.35, "optB88-vdW": 0.39, "RPBE": 0.33}}, "top_above_the_free_molecule_eV": {"covered": {"rev-vdW-DF2": -1.06, "r²SCAN+rVV10": -1.29, "optB88-vdW": -1.27, "RPBE": 0.13, "range": "1.42 eV, 151% of their mean size (0.23 eV without RPBE)", "signs": "differ, but only by RPBE's"}, "clean": {"rev-vdW-DF2": -3.98, "r²SCAN+rVV10": -4.25, "optB88-vdW": -3.88, "RPBE": -2.01}}, "top_above_the_products_eV": {"covered": {"rev-vdW-DF2": 4.68, "r²SCAN+rVV10": 4.57, "optB88-vdW": 4.71, "RPBE": 4.58, "range": "0.14 eV, 3% of their mean size (0.14 eV without RPBE)"}, "clean": {"rev-vdW-DF2": 0.35, "r²SCAN+rVV10": 0.28, "optB88-vdW": 0.37, "RPBE": 0.62}}, "reaction_energy_eV": {"covered": {"rev-vdW-DF2": -1.62, "r²SCAN+rVV10": -1.69, "optB88-vdW": -1.75, "RPBE": -1.93, "range": "0.31 eV, 18% of their mean size (0.13 eV without RPBE)", "signs": "agree"}, "clean": {"rev-vdW-DF2": 0.02, "r²SCAN+rVV10": 0.07, "optB88-vdW": 0.02, "RPBE": -0.29}}, "rise_of_the_top_from_the_clean_face_eV": {"rev-vdW-DF2": 2.92, "r²SCAN+rVV10": 2.97, "optB88-vdW": 2.61, "RPBE": 2.13, "range": "0.84 eV, 32% of their mean size (0.36 eV without RPBE)", "signs": "agree"}, "rates": {"about": "By transition-state theory, at kT/h over the highest in free energy of the top and the two sides, with no tunnelling, diffusion or count of equivalent paths. Where two fragments meet, a constant is per site, and is to be multiplied by both coverages. The adsorbate's atoms vibrate harmonically on a rigid slab, with imaginary modes and those under 50 cm⁻¹ raised to that, which understates the entropy of what is loosely bound. They leave out the layer's own vibrations and the entropy of its arrangements.", "°C": [200, 300, 400], "forward": {"rev-vdW-DF2_zero_point_change_to_the_top_eV": -0.02, "rev-vdW-DF2_prefactor_over_the_top_at_300_°C_per_s": "3.1e+14", "log10_rate_constant_per_s": {"rev-vdW-DF2": [-18.0, -12.2, -8.2], "r²SCAN+rVV10": [-16.0, -10.6, -6.8], "optB88-vdW": [-16.9, -11.3, -7.4], "RPBE": [-13.6, -8.6, -5.0], "range": [4.4, 3.6, 3.2], "range_without_RPBE": [2.0, 1.6, 1.4]}}, "backward": {"rev-vdW-DF2_zero_point_change_to_the_top_eV": -0.01, "rev-vdW-DF2_prefactor_over_the_top_at_300_°C_per_s": "9.8e+13", "log10_rate_constant_per_s": {"rev-vdW-DF2": [-35.9, -27.1, -20.9], "r²SCAN+rVV10": [-34.7, -26.1, -20.0], "optB88-vdW": [-36.2, -27.3, -21.1], "RPBE": [-34.7, -26.2, -20.1], "range": [1.5, 1.2, 1.1], "range_without_RPBE": [1.5, 1.2, 1.1]}}, "from_the_gas": {"about": "Of an ideal gas that is trapped at every collision, and then either leaves or takes this step, on 15 sites a nm².", "collisions_per_site_and_s_at_10_Pa": [5200.0, 4700.0, 4300.0], "log10_chance_per_collision": {"rev-vdW-DF2": [0.0, 0.0, 0.0], "r²SCAN+rVV10": [0.0, 0.0, 0.0], "optB88-vdW": [0.0, 0.0, 0.0], "RPBE": [-5.7, -5.2, -4.8], "range": [5.7, 5.2, 4.8], "range_without_RPBE": [0.0, 0.0, 0.0]}}}, "in_rev-vdW-DF2": {"apart": {"RuCl4*": "Ru to 2 Si; Cl to 1 Si (×4)", "RuCl3*": "Ru to 4 Si; Cl to 1 Si (×3)", "Cl*": "Cl to 1 Si"}, "along_the_path": {"before": {"eV_against_the_top_on_the_structures_mesh": 0.0, "parting_Ru1–Cl2_Å": 2.4, "bonded": "Cl to 1 Si (×3)"}, "top": {"eV_against_the_top_on_the_structures_mesh": 0.0, "parting_Ru1–Cl2_Å": 2.4, "bonded": "Cl to 1 Si (×3)"}, "after": {"eV_against_the_top_on_the_structures_mesh": -3.86, "parting_Ru1–Cl2_Å": 3.26, "bonded": "Ru to 4 Si; Cl to 1 Si (×4)"}}, "at_the_top": {"bonds_to_the_slab_Å": {"Cl2–Si(l)": [2.26], "Cl4–Si(l)": [2.4], "Cl5–Si(l)": [2.24]}, "own_bonds_Å": {"Ru1–Cl2": 2.4, "Ru1–Cl3": 2.24, "Ru1–Cl4": 2.33, "Ru1–Cl5": 2.41}, "bader_charge_e": -1.47, "bader_charges_e": {"Ru1": 0.81, "Cl2": -0.64, "Cl3": -0.45, "Cl4": -0.54, "Cl5": -0.65}, "work_function_eV": {"the_layer_alone": 4.31, "with_it": 5.24}, "moment_of_the_cell_μB": 1.78, "wavenumbers_cm-1": "4i 39 48 57 79 96 97 113 146 181 196 209 239 267 365", "structure_Å": "Ru1 0.00 0.00 5.68; Cl2 -1.28 1.11 3.97; Cl3 0.16 1.90 6.86; Cl4 2.18 0.01 4.85; Cl5 -0.42 -2.28 5.04; Si(l) -0.36 0.80 1.93; Si(l) 1.91 0.09 2.47; Si(l) -0.37 -2.80 2.86"}}, "notes": ["Each method takes the free molecule at its own lowest spin, with 0 unpaired electrons in rev-vdW-DF2, but 4 in r²SCAN+rVV10. On the surface they all began from rev-vdW-DF2's spin, so one that favours another may bind it too weakly, by up to several tenths of an eV.", "Past the top further bonds part, to give RuCl2* + 2 Cl*, so the path doesn't end at the equation's products.", "The two faces' tops are bound in unlike ways, so their difference includes a change of path."], "doubts": ["Some of these results are doubtful; see the notes after them."], "notes_on_the_results": {"doubts": ["RuCl3* moves an atom of the slab or the layer by 0.87 Å, so it doesn't simply lie on the face as that was cut.", "In rev-vdW-DF2 1 of 4 starts of RuCl3* didn't stay as they were. The lowest of those became RuCl2* + Cl*, 0.40 eV above the given state, which may be short-lived.", "Cl* moves an atom of the slab or the layer by 0.82 Å, so it doesn't simply lie on the face as that was cut."]}, "run_times": ["a search for a fragment's layers with the learned potential PET-MAD (84 atoms): 1,604 s on 16 vCPUs (AMD EPYC).", "anneals by molecular dynamics, and relaxations with a learned potential, and not DFT (78 atoms): 102 s on one shared H100.", "relaxations with a learned potential, and not DFT (78 atoms): 2 s on one shared H100.", "rev-vdW-DF2 relaxation of a slab in our DFT code, 5 runs (78 atoms): 53 to 91 s each on 16 vCPUs (AMD EPYC).", "rev-vdW-DF2 single point on a slab in our DFT code, with a search for lower electronic states, 4 runs (78 to 83 atoms): 35 to 256 s each on 16 vCPUs (AMD EPYC, Intel Xeon).", "a search for a fragment's poses with the learned potential PET-MAD (83 atoms): 989 s on 16 vCPUs (Intel Xeon).", "a search for a step's saddles with the learned potential PET-MAD (83 atoms): 2,022 s on 16 vCPUs (AMD EPYC).", "rev-vdW-DF2 search for a saddle and its ends in our DFT code, with the learned potential PET-MAD choosing the steps (83 atoms): 10,187 s on 16 vCPUs (Intel Xeon).", "r²SCAN+rVV10 single point on a slab in our DFT code, with a search for lower electronic states, 2 runs (78 to 83 atoms): 134 to 776 s each on 16 vCPUs (Intel Xeon).", "optB88-vdW single point on a slab in our DFT code, with a search for lower electronic states, 2 runs (78 to 83 atoms): 30 to 396 s each on 16 vCPUs (AMD EPYC, Intel Xeon).", "RPBE single point on a slab in our DFT code, with a search for lower electronic states, 2 runs (78 to 83 atoms): 29 to 190 s each on 16 vCPUs (AMD EPYC).", "rev-vdW-DF2 force constants of an adsorbate by finite differences in our DFT code (83 atoms): 776 s on 16 vCPUs (AMD EPYC)."]}